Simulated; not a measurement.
{"formula": "CdAl2Te4", "space_group": "I-4", "property": "self-trapping of a carrier as a small polaron", "of": {"carrier": "hole"}, "method": {"name": "r²SCAN+rVV10 supercell at one k-point, searched from several distortions in PBEsol, with the carrier's self-interaction avoided by taking its energy from an orbital of the distorted, neutral cell and its forces from a run with a twentieth of it, and corrected for the cell's size", "program": "VASP 6.6.1, with our DFT code for the permittivities, and pydefect 0.10.1 for the correction", "known_error": "In 34 cases in oxides and halides, of which only three were free holes, it agreed with measurement on whether a carrier traps itself."}, "notes": ["A starting distortion around a single atom was calculated for Te, and for no other element.", "The values leave out spin–orbit coupling.", "The remaining notes are on the crystal's structure and ground state.", "The gap in r²SCAN+rVV10 is typically 20 to 30% too narrow, by our tests.", "With spin–orbit coupling a gap in r²SCAN+rVV10 is usually too narrow, so it needn't be nearer the real one than the gap without."], "values": {"trapping_energy_eV": 0.0}, "structure": {"cell": {"a": 6.193, "c": 11.782}, "sites": [["Cd", "2a", 0, 0, 0], ["Al", "2b", 0, 0, 0.5], ["Al", "2c", 0, 0.5, 0.25], ["Te", "8g", 0.2261, 0.2455, 0.6378]], "relaxed_in": "r²SCAN+rVV10", "starting_structure": "a calculated one from the Materials Project"}, "ground_state": {"method": "r²SCAN+rVV10", "program": "our DFT code", "energy_above_hull_meV_per_atom": 0, "magnetic_order": "none"}, "notes_on_the_results": {"notes": ["The supercell has 56 atoms, and its images lie 12.4 Å apart. In that cell, at one mean-value k-point, away from Γ, VASP relaxed three starting distortions with PBEsol, in which none bound the hole, and then the likeliest of them with r²SCAN+rVV10. In r²SCAN+rVV10, at that k-point, the undistorted cell's highest filled orbital is 94% on Te, counting only what lies within spheres about the atoms.", "No self-trapped hole was found. Held on a single Te (one with 2 Al and 1 Cd neighbours), it costs 0.15 eV more than a free hole at the valence-band top, and is on the verge of spreading out. So the trapping energy is given as 0. A large polaron, wider than the cell, isn't ruled out."]}, "run_times": {"this_property": ["Our DFT code, r²SCAN single point, 2 runs (7 atoms): 9 s (4×4×4 k-mesh) and 17 s (200 k-points) on 4 vCPUs (AMD EPYC).", "Our DFT code, r²SCAN single point with band energies, 2 runs (7 atoms, 4×4×4 k-mesh): 11 s (bands at 26 k-points) and 18 s (bands at 62 k-points) on 4 vCPUs (AMD EPYC).", "Our DFT code, r²SCAN DFPT Γ-point phonons, permittivity and Born charges with their ground state (7 atoms, 75 k-points, 7×7×7 k-mesh for the density and further k-points of its own for the field's response): 2.2 min on 4 vCPUs (AMD EPYC 9R45).", "pydefect, finite-size charge corrections: 3 s on 4 vCPUs (Intel Xeon)."]}}